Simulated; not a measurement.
{"formula": "RbLiCdO2", "space_group": "C2/m", "property": "spin–orbit splittings at the band edges", "method": {"name": "r²SCAN with spin–orbit coupling", "program": "dft", "known_error": "In our tests on 11 semiconductors with no atom heavier than tellurium, r²SCAN's split-off energies were typically 5% under the measured ones (in Carrier and Wei, arXiv:cond-mat/0403409), while its gaps are usually too narrow, and its spin splittings have had only one test against measurement (Sakano et al., arXiv:1205.3005)."}, "notes": ["The bands, and so the gap, were made self-consistent with spin–orbit coupling, with no atom moved.", "The crystal has an inversion, which with time reversal keeps every level twofold, so no band's spins are split.", "Coordinates of k are in the reciprocal axes of the conventional cell.", "The remaining notes are on the crystal's structure and ground state.", "The gap of an oxide of Zn, Cd, In or tetravalent Sn in r²SCAN is often half the real one."], "structure": {"cell": {"a": 11.486, "b": 3.614, "c": 7.964, "beta": 100.87}, "sites": [["Rb", "4i", 0.1662, 0, 0.1496], ["Li", "4i", 0.1886, 0, 0.5481], ["Cd", "4i", 0.4544, 0, 0.3159], ["O", "4i", 0.1352, 0, 0.7894], ["O", "4i", 0.3604, 0, 0.5557]], "relaxed_in": "r²SCAN", "starting_structure": "a calculated one from the Alexandria database"}, "values": {"r²SCAN_gap_without_the_coupling_eV": 1.73, "r²SCAN_gap_with_the_coupling_eV": 1.73, "valence_top_at": "zone-boundary point k = (0, 0, 0.5)", "conduction_bottom_at": "Γ", "valence_spin_splitting_meV": 0, "valence_spin_splitting_coefficient_α_eV_Å": 0, "conduction_spin_splitting_meV": 0, "conduction_spin_splitting_coefficient_α_eV_Å": 0}, "ground_state": {"method": "r²SCAN", "program": "dft", "energy_above_hull_meV_per_atom": 0, "magnetic_order": "none"}, "notes_on_the_results": {"notes": ["Without the coupling, neither edge is a threefold level that lies clear of the other bands, so no split-off energy is given."]}, "run_times": {"this_property": ["r²SCAN+SOC single point with band energies (10 atoms, 60 k-points, with a search for the band edges over many further k-points): 8 s on 16 vCPUs (AMD EPYC)."]}}